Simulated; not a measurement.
{"series": "desorption of a group V dimer, as the face changes (reaction: 2 As (top layer) → As₂(g) + a dimer vacancy; crystal: GaAs; cover of the other sites: none; at the two atoms of one dimer (bare As and bare As))", "what_changes": "the face", "about": "These values are gathered from the members' own records, and the series may have further members that aren't given here. A pair of members is compared in the methods that have both. The methods disagree on it if two put it in opposite orders, each by more than any stated margin, and it's otherwise too close to tell if one is within that margin. Signs are counted likewise. A percentage is null where the mean size is within the margin. Agreement between methods doesn't show that they're right.", "quantities": [{"quantity": "the largest rise on the whole way from the reactants to the products, any desorption included, in eV", "methods_and_checks": ["Plane-wave PAW DFT on slabs in the DFT code, with no zero-point terms. A learned potential proposed the structures, r²SCAN+rVV10 converged them, and any other method is a single point on those. This sort of step hasn't been checked against measurements. Where 17 of our saddles' energies from the gas were set against experiments, mostly for small molecules on silicon and metals, r²SCAN+rVV10 was off by 0.38 eV on average (70% of their mean size), and too low in 16. On the same structures the error was 0.30 eV (55%) in rev-vdW-DF2, 0.28 eV (51%) in RPBE. RPBE has no dispersion term, so can put a state that dispersion binds, as it does a large adsorbed molecule, far too high. The methods' agreement is therefore also counted without it."], "members": [{"member": "(001)-c(4×4)β", "note": "No saddle was found. Its own record lists a doubt.", "r²SCAN+rVV10": 4.65, "HSE06-D3(BJ)": 5.25, "rev-vdW-DF2": 4.27, "RPBE": 3.61}, {"member": "(001)-β2(2×4)", "note": "No saddle was found. Its own record lists a doubt.", "r²SCAN+rVV10": 3.56, "HSE06-D3(BJ)": 3.94, "rev-vdW-DF2": 3.03, "RPBE": 2.42, "ωB97M-V": 3.5}], "agreement": {"margin": 0.03, "all methods but RPBE": {"on_each_member's_sign": {"agree": 2, "disagree": 0}, "on_each_pair's_order": {"agree": 1, "disagree": 0}}, "all methods": {"on_each_member's_sign": {"agree": 2, "disagree": 0}, "on_each_pair's_order": {"agree": 1, "disagree": 0}}, "HSE06-D3(BJ) against r²SCAN+rVV10": {"on_each_member's_sign": {"agree": 2, "disagree": 0}, "on_each_pair's_order": {"agree": 1, "disagree": 0}, "mean_difference": 0.49, "mean_absolute_difference_as_percent_of_the_mean_size": 11.9, "mean_absolute_difference_in_changes_between_members_as_percent_of_their_mean_size": 20.2}, "rev-vdW-DF2 against r²SCAN+rVV10": {"on_each_member's_sign": {"agree": 2, "disagree": 0}, "on_each_pair's_order": {"agree": 1, "disagree": 0}, "mean_difference": -0.455, "mean_absolute_difference_as_percent_of_the_mean_size": 11.1, "mean_absolute_difference_in_changes_between_members_as_percent_of_their_mean_size": 13.8}, "RPBE against r²SCAN+rVV10": {"on_each_member's_sign": {"agree": 2, "disagree": 0}, "on_each_pair's_order": {"agree": 1, "disagree": 0}, "mean_difference": -1.09, "mean_absolute_difference_as_percent_of_the_mean_size": 26.6, "mean_absolute_difference_in_changes_between_members_as_percent_of_their_mean_size": 9.2}}}, {"quantity": "the reaction energy, in eV", "methods_and_checks": ["Plane-wave PAW DFT on slabs in the DFT code, with no zero-point terms. A learned potential proposed the structures, r²SCAN+rVV10 converged them, and any other method is a single point on those. This sort of step hasn't been checked against measurements. Where 17 of our saddles' energies from the gas were set against experiments, mostly for small molecules on silicon and metals, r²SCAN+rVV10 was off by 0.38 eV on average (70% of their mean size), and too low in 16. On the same structures the error was 0.30 eV (55%) in rev-vdW-DF2, 0.28 eV (51%) in RPBE. RPBE has no dispersion term, so can put a state that dispersion binds, as it does a large adsorbed molecule, far too high. The methods' agreement is therefore also counted without it."], "members": [{"member": "(001)-c(4×4)β", "note": "Its own record lists a doubt.", "r²SCAN+rVV10": 4.65, "HSE06-D3(BJ)": 5.25, "rev-vdW-DF2": 4.27, "RPBE": 3.61}, {"member": "(001)-β2(2×4)", "note": "Its own record lists a doubt.", "r²SCAN+rVV10": 3.56, "HSE06-D3(BJ)": 3.94, "rev-vdW-DF2": 3.03, "RPBE": 2.42, "ωB97M-V": 3.5}], "agreement": {"margin": 0.03, "all methods but RPBE": {"on_each_member's_sign": {"agree": 2, "disagree": 0}, "on_each_pair's_order": {"agree": 1, "disagree": 0}}, "all methods": {"on_each_member's_sign": {"agree": 2, "disagree": 0}, "on_each_pair's_order": {"agree": 1, "disagree": 0}}, "HSE06-D3(BJ) against r²SCAN+rVV10": {"on_each_member's_sign": {"agree": 2, "disagree": 0}, "on_each_pair's_order": {"agree": 1, "disagree": 0}, "mean_difference": 0.49, "mean_absolute_difference_as_percent_of_the_mean_size": 11.9, "mean_absolute_difference_in_changes_between_members_as_percent_of_their_mean_size": 20.2}, "rev-vdW-DF2 against r²SCAN+rVV10": {"on_each_member's_sign": {"agree": 2, "disagree": 0}, "on_each_pair's_order": {"agree": 1, "disagree": 0}, "mean_difference": -0.455, "mean_absolute_difference_as_percent_of_the_mean_size": 11.1, "mean_absolute_difference_in_changes_between_members_as_percent_of_their_mean_size": 13.8}, "RPBE against r²SCAN+rVV10": {"on_each_member's_sign": {"agree": 2, "disagree": 0}, "on_each_pair's_order": {"agree": 1, "disagree": 0}, "mean_difference": -1.09, "mean_absolute_difference_as_percent_of_the_mean_size": 26.6, "mean_absolute_difference_in_changes_between_members_as_percent_of_their_mean_size": 9.2}}}]}